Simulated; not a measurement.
{"fragment": "SiH(CH3)2", "formula": "SiC2H7", "face": "Mo(110)", "about": "Part of a network of reactions for the thermal atomic layer deposition of Mo on itself. The slab was cut from the crystal at rev-vdW-DF2's lattice (a = 3.149 Å), and is 6.7 Å thick, with its lowest 50% of atoms held. In rev-vdW-DF2's tests of this slab with Cl, CO and an adatom, a finer k-mesh than the energies' moved an energy of adsorption by up to 0.03 eV (1.5%), a wider cell (where the site was the same) by 0.02 eV (0.8%), and more held layers by 0.02 eV (0.9%), where the percentages are of those energies' mean size. ", "method": "Plane-wave PAW DFT. rev-vdW-DF2 made the structures and vibrations, from starts that learned potentials proposed, and r²SCAN+rVV10, optB88-vdW and RPBE are single points on those structures. optB88-vdW is close kin to rev-vdW-DF2, so their agreement shows little, and RPBE has no dispersion, so it binds large fragments too weakly. A star marks what is adsorbed. Each fragment is alone in its cell on a clean face, where a film that grows is crowded and rough. Energies are electronic, with no zero-point energy unless they say so. The slab is Mo64, with its lowest 32 atoms held, in a cell of 1.12 nm² by 25 Å, with a dipole correction. Its k-mesh is 2×2 shifted for structures and 3×3 for energies, which are extrapolated from a Gaussian smearing of 0.2 eV. Each energy had a search for lower electronic states. rev-vdW-DF2's also tested for a magnet, and the other methods have spin only where it found one. Free molecules and solids were relaxed in rev-vdW-DF2 too, in cells and meshes of their own, and each method has one cutoff for them and the slab. Atoms count as bonded within 1.22 times the sum of their covalent radii plus 0.1 Å, and hollows of different stacking aren't told apart. Wavenumbers are with the slab held still, so by the reduced mass the stretch of a bond to one of its atoms is too low, by up to about half where that atom is much the lighter.", "search": "The learned potential PET-MAD relaxed 112 starts, which were made by docking it at random sites. It then tried 64 changes to the lowest. Another learned potential relaxed 144 more starts. DFT relaxed 5 of the proposed structures.", "known_errors": ["Against 9 binding energies of H, O and small molecules on Ru, Rh and Ir, derived from measurements, the mean absolute error was 0.33 eV (29% of the mean size) in rev-vdW-DF2, 0.49 (43%) in r²SCAN+rVV10, 0.33 (29%) in optB88-vdW and 0.29 (25%) in RPBE. In rev-vdW-DF2, all of them were too strong. RPBE's error is mostly that of NH₃ and two alkanes, which it binds too weakly or not at all. In rev-vdW-DF2, 7 differences between them of over 0.2 eV (0.61 on average) were 25% off, and 100% had the right sign. So rev-vdW-DF2 missed our pass mark (0.2 eV and 25%, with differences under 50% off and 85% right in sign). Trends between faces are barely tested. No measured case had a halogen, a precursor or a large ligand, or was on Mo or a compound.", "A random 75 early fragments were searched again, about three times as hard and from another seed. In rev-vdW-DF2 that found a state over 0.1 eV lower (3% of a mean formation energy) in 6 of them, by at most 0.8 eV. The larger ones among them had had about 50 to 65 starts on PET-MAD, where later ones have 112."], "first_starts_that_became_something_else_on_PET-MAD": {"Si(CH3)2* + H*": 1}, "formation_energy_eV": {"reaction": "2 CH4(g) + SiH4(g) → SiH(CH3)2* + 2.5 H2(g)", "rev-vdW-DF2": -1.25, "r²SCAN+rVV10": -1.42, "optB88-vdW": -1.15, "RPBE": -0.23, "range": "1.19 eV, 118% of their mean size (0.27 eV without RPBE)", "signs": "agree"}, "in_rev-vdW-DF2": {"bonded": "Si to 3 Mo; H to 1 Mo (×2); C to 1 Mo", "bonds_to_the_slab_Å": {"Si5–Mo(s)": [2.58, 2.62, 2.75], "H6–Mo(s)": [1.9], "C7–Mo(s)": [2.68], "H9–Mo(s)": [2.16]}, "own_bonds_Å": {"C1–Si5": 1.89, "Si5–H6": 1.66, "Si5–C7": 1.92}, "bader_charge_e": -0.35, "bader_charges_e": {"C1": -0.69, "Si5": 1.59, "C7": -0.74}, "work_function_eV": {"clean": 4.84, "with_it": 4.32}, "d_band_centre_of_the_bonded_atoms_when_clean_eV": -0.21, "largest_move_of_a_slab_atom_Å": 0.1, "wavenumbers_cm-1": "83 91 116 141 160 212 222 253 294 515 609 663 706 719 744 820 1218 1275 1283 1295 1360 1394 1404 1410 2565 2932 2937 3006 3010 3031", "poses_and_their_eV_above_it_on_the_structures_mesh": [["Si to 3 Mo; H to 1 Mo (×2); C to 1 Mo", 0.0], ["C to 1 Mo; Si to 3 Mo; H to 1 Mo", 0.06], ["Si to 3 Mo; H to 1 Mo; C to 1 Mo", 0.06]], "structure_Å": "C1 0.00 0.00 3.64; H2 -0.13 1.06 3.92; H3 -0.99 -0.43 3.45; H4 0.46 -0.53 4.49; Si5 1.09 -0.14 2.10; H6 1.20 -1.78 1.93; C7 2.84 0.36 2.73; H8 2.71 1.16 3.48; H9 3.64 0.76 2.04; H10 3.31 -0.52 3.20; Mo(s) -0.05 0.87 0.02; Mo(s) 0.91 -1.76 0.06; Mo(s) 2.70 0.85 0.10"}, "run_times": ["a search for a fragment's poses with the learned potential PET-MAD (74 atoms): 330 s on 16 vCPUs (AMD EPYC).", "relaxations with a learned potential, and not DFT (74 atoms): 12 s on one shared H100.", "rev-vdW-DF2 relaxation of a slab, 6 runs (64 to 74 atoms): 29 to 318 s each on 16 vCPUs (AMD EPYC, Intel Xeon).", "rev-vdW-DF2 single point on a slab, with a search for lower electronic states, 3 runs (64 to 74 atoms): 20 to 1,059 s each on 16 vCPUs (AMD EPYC, Intel Xeon).", "r²SCAN+rVV10 single point on a slab, with a search for lower electronic states, 2 runs (64 to 74 atoms): 166 to 233 s each on 16 vCPUs (AMD EPYC, Intel Xeon).", "optB88-vdW single point on a slab, with a search for lower electronic states, 2 runs (64 to 74 atoms): 41 to 242 s each on 16 vCPUs (AMD EPYC, Intel Xeon).", "RPBE single point on a slab, with a search for lower electronic states, 2 runs (64 to 74 atoms): 42 to 45 s each on 16 vCPUs (AMD EPYC).", "rev-vdW-DF2 force constants of an adsorbate by finite differences in the DFT code, 2 runs (74 atoms): 527 to 1,266 s each on 16 vCPUs (AMD EPYC, Intel Xeon)."]}